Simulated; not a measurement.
{"formula": "Li2In2TeS3", "space_group": "C2", "property": "spin–orbit splittings at the band edges", "method": {"name": "r²SCAN with spin–orbit coupling", "program": "dft", "known_error": "In our tests on 11 semiconductors with no atom heavier than tellurium, r²SCAN's split-off energies were typically 5% under the measured ones (in Carrier and Wei, arXiv:cond-mat/0403409), while its gaps are usually too narrow, and its spin splittings have had only one test against measurement (Sakano et al., arXiv:1205.3005)."}, "notes": ["The bands, and so the gap, were made self-consistent with spin–orbit coupling, with no atom moved.", "Coordinates of k are in the reciprocal axes of the conventional cell.", "The remaining notes are on the crystal's structure and ground state.", "The gap in r²SCAN+rVV10 is typically 20 to 30% too narrow, by our tests."], "caution": "Some of these results are doubtful; see the notes after them.", "values": {"r²SCAN_gap_without_the_coupling_eV": 2.28, "r²SCAN_gap_with_the_coupling_eV": 2.21, "valence_top_at": "near k = (0.02, 0, 0)", "conduction_bottom_at": "near k = (0.02, 0, 0)", "valence_spin_splitting_meV": 6, "valence_spin_splitting_coefficient_α_eV_Å": 0.31, "conduction_spin_splitting_meV": 6, "conduction_spin_splitting_coefficient_α_eV_Å": 0.29}, "structure": {"cell": {"a": 12.818, "b": 5.789, "c": 5.956, "beta": 116.59}, "sites": [["Li", "4c", 0.1426, 0, 0.8621], ["In", "4c", 0.127, 0.4575, 0.388], ["Te", "2a", 0, 0.7522, 0], ["S", "2b", 0, 0.2079, 0.5], ["S", "4c", 0.2498, 0.7157, 0.7446]], "relaxed_in": "r²SCAN+rVV10", "starting_structure": "a calculated one, made by putting other elements into a structure from the Materials Project or the Crystallography Open Database and relaxing it with the learned potential PET-OMat"}, "ground_state": {"method": "r²SCAN+rVV10", "program": "dft", "energy_above_hull_meV_per_atom": 20, "magnetic_order": "none"}, "notes_on_the_results": {"notes": ["Without the coupling, the valence edge at Γ has three levels within 308 meV. With it, the second pair of levels there lies 220 meV lower than the first, and the third 513 meV lower. The closest fit to one threefold level has a split-off energy of 343 meV. That doesn't count as a value, since levels so far apart may be unrelated, and fit by chance.", "Without the coupling, the conduction edge isn't a threefold level that lies clear of the other bands, so it gets no split-off energy.", "Spins at the valence edge: the band's two branches lie 5.6 meV apart. The edge lies 0.011 Å⁻¹ from Γ, where time reversal makes them meet, and 1.6 meV higher than the band there. Near Γ they part by 2αk, with a linear coefficient α of 0.31 eV Å along [3 0 −2] and 0.05 across it. The spins keep mostly to one axis, roughly along [1 0 3]. Their component along it makes up 98% of their squared length, with each direction of k weighted by its splitting squared. Rashba's pattern makes up 62% of the spins' squared length, with the same weights.", "Spins at the conduction edge: the band's two branches lie 6.3 meV apart. The edge lies 0.011 Å⁻¹ from Γ, where time reversal makes them meet, and 1.5 meV lower than the band there. Near Γ they part by 2αk, with a linear coefficient α of 0.29 eV Å roughly along [3 0 −1], 0.23 roughly along [1 0 3], and next to nothing at right angles to both. The spins circle round the point at right angles to k, in Rashba's pattern. Their component along any one axis makes up at most 61% of their squared length, with each direction of k weighted by its splitting squared. Rashba's pattern makes up 98% of the spins' squared length, with the same weights."]}, "run_times": {"this_property": ["r²SCAN single point, 2 runs (8 atoms): 5 s (48 k-points) and 17 s (200 k-points) on 4 vCPUs (AMD EPYC).", "r²SCAN single point with band energies, 2 runs (8 atoms, 48 k-points): 5 s (bands at 5 k-points) and 14 s (bands at 106 k-points) on 4 vCPUs (AMD EPYC).", "r²SCAN+SOC single point with band energies (8 atoms, 48 k-points, with a search for the band edges over many further k-points): 30 s on 16 vCPUs (AMD EPYC).", "Together these used 11 vCPU-minutes."]}}